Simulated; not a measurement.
{"series": "AlN with 4 Ca on cation sites and 4 Si on cation sites, in a cell of 48 formula units, as a film", "what_changes": "the strain", "about": "These values are gathered from the members' own records, and the series may have further members that aren't given here. A pair of members is compared in the methods that have both. The methods disagree on it if two put it in opposite orders, each by more than any stated margin, and it's otherwise too close to tell if one is within that margin. Signs are counted likewise. A percentage is null where the mean size is within the margin. Agreement between methods doesn't show that they're right.", "quantities": [{"quantity": "the wurtzite phase's gap, in eV", "methods_and_checks": ["DFT, from structures that the learned potential PET-MAD proposed. Each semilocal functional has its own relaxations, and any other method is a single point on those of r²SCAN+rVV10. A film is a bulk cell, strained from its own composition's stress-free wurtzite phase. The gap counts a defect's level. The nearest checks against measurements follow. The HSE06 gap, against AlScN, AlBN, AlYN and ZnMgO films: 12% off on 13 values (mark 10%); the changes are 39% off; 7 of 8 go the right way. This missed our marks."], "members": [{"member": "-3%", "r²SCAN+rVV10": 3.79, "r²SCAN": 3.8, "PBEsol": 3.13, "LDA": 3.35, "HSE06": 4.59}, {"member": "-2%", "r²SCAN+rVV10": 3.74, "r²SCAN": 3.75, "PBEsol": 3.09, "LDA": 3.31, "HSE06": 4.54}, {"member": "-1%", "r²SCAN+rVV10": 3.68, "r²SCAN": 3.68, "PBEsol": 3.03, "LDA": 3.26, "HSE06": 4.47}, {"member": "0%", "r²SCAN+rVV10": 3.6, "r²SCAN": 3.6, "PBEsol": 2.96, "LDA": 3.19, "HSE06": 4.39}, {"member": "1%", "r²SCAN+rVV10": 3.51, "r²SCAN": 3.52, "PBEsol": 2.88, "LDA": 3.11, "HSE06": 4.3}, {"member": "2%", "r²SCAN+rVV10": 3.42, "r²SCAN": 3.42, "PBEsol": 2.8, "LDA": 3.02, "HSE06": 4.2}, {"member": "3%", "r²SCAN+rVV10": 3.33, "r²SCAN": 3.33, "PBEsol": 2.72, "LDA": 2.94, "HSE06": 4.11}], "agreement": {"margin": 0.03, "all methods": {"on_each_member's_sign": {"agree": 7, "disagree": 0}, "on_each_pair's_order": {"agree": 21, "disagree": 0}}, "r²SCAN against r²SCAN+rVV10": {"on_each_member's_sign": {"agree": 7, "disagree": 0}, "on_each_pair's_order": {"agree": 21, "disagree": 0}, "mean_difference": 0.00429, "mean_absolute_difference_as_percent_of_the_mean_size": 0.1, "mean_absolute_difference_in_changes_between_members_as_percent_of_their_mean_size": 2.7}, "PBEsol against r²SCAN+rVV10": {"on_each_member's_sign": {"agree": 7, "disagree": 0}, "on_each_pair's_order": {"agree": 21, "disagree": 0}, "mean_difference": -0.637, "mean_absolute_difference_as_percent_of_the_mean_size": 17.8, "mean_absolute_difference_in_changes_between_members_as_percent_of_their_mean_size": 10.5}, "LDA against r²SCAN+rVV10": {"on_each_member's_sign": {"agree": 7, "disagree": 0}, "on_each_pair's_order": {"agree": 21, "disagree": 0}, "mean_difference": -0.413, "mean_absolute_difference_as_percent_of_the_mean_size": 11.5, "mean_absolute_difference_in_changes_between_members_as_percent_of_their_mean_size": 10.5}, "HSE06 against r²SCAN+rVV10": {"on_each_member's_sign": {"agree": 7, "disagree": 0}, "on_each_pair's_order": {"agree": 21, "disagree": 0}, "mean_difference": 0.79, "mean_absolute_difference_as_percent_of_the_mean_size": 22.1, "mean_absolute_difference_in_changes_between_members_as_percent_of_their_mean_size": 4.6}}}, {"quantity": "the barrier to uniform reversal by the layered hexagonal structure, in meV per formula unit", "methods_and_checks": ["DFT, from structures that the learned potential PET-MAD proposed. Each semilocal functional has its own relaxations, and any other method is a single point on those of r²SCAN+rVV10. A film is a bulk cell, strained from its own composition's stress-free wurtzite phase. A barrier is its top over the starting state, so it leaves out the larger climb from any lower structure on the way. Barriers have no measured values. The nearest checks against measurements follow, for r²SCAN+rVV10. The steepest slope of a uniform reversal's energy against its polarisation, in stress-free cells, against alloy films' coercive fields: 4.0 times as large on 9 values (mark 50%). This missed our marks. In clamped AlScN it's 6 times. Films switch by nuclei and moving walls. That slope's relative changes, against those of coercive fields: the changes are 39% off; 12 of 14 go the right way. This met our marks."], "members": [{"member": "-3%", "note": "Its own record lists a doubt. In r²SCAN the band by the layered hexagonal structure settled on another way than in r²SCAN+rVV10, so its top (651.5 meV per formula unit) isn't counted as this route's barrier. In PBEsol the band by the layered hexagonal structure settled on another way than in r²SCAN+rVV10, so its top (636.9 meV per formula unit) isn't counted as this route's barrier. In LDA the band by the layered hexagonal structure settled on another way than in r²SCAN+rVV10, so its top (655.7 meV per formula unit) isn't counted as this route's barrier.", "r²SCAN+rVV10": 688.1, "HSE06": 686.3}, {"member": "-2%", "r²SCAN+rVV10": 630.7, "r²SCAN": 629.9, "PBEsol": 582.6, "LDA": 597.6, "HSE06": 625.9}, {"member": "-1%", "r²SCAN+rVV10": 547.1, "r²SCAN": 549.8, "PBEsol": 498.3, "LDA": 508.9, "HSE06": 543.0}, {"member": "0%", "r²SCAN+rVV10": 467.1, "r²SCAN": 472.0, "PBEsol": 419.3, "LDA": 426.0, "HSE06": 463.8}, {"member": "1%", "r²SCAN+rVV10": 391.7, "r²SCAN": 398.2, "PBEsol": 345.5, "LDA": 348.9, "HSE06": 389.1}, {"member": "2%", "r²SCAN+rVV10": 320.7, "r²SCAN": 328.4, "PBEsol": 276.7, "LDA": 277.1, "HSE06": 318.7}, {"member": "3%", "r²SCAN+rVV10": 253.8, "r²SCAN": 262.5, "PBEsol": 212.4, "LDA": 210.3, "HSE06": 252.5}], "agreement": {"margin": 2.0, "all methods": {"on_each_member's_sign": {"agree": 7, "disagree": 0}, "on_each_pair's_order": {"agree": 21, "disagree": 0}}, "HSE06 against r²SCAN+rVV10": {"on_each_member's_sign": {"agree": 7, "disagree": 0}, "on_each_pair's_order": {"agree": 21, "disagree": 0}, "mean_difference": -2.84, "mean_absolute_difference_as_percent_of_the_mean_size": 0.6, "mean_absolute_difference_in_changes_between_members_as_percent_of_their_mean_size": 0.8}, "r²SCAN against r²SCAN+rVV10": {"on_each_member's_sign": {"agree": 6, "disagree": 0}, "on_each_pair's_order": {"agree": 15, "disagree": 0}, "mean_difference": 4.95, "mean_absolute_difference_as_percent_of_the_mean_size": 1.2, "mean_absolute_difference_in_changes_between_members_as_percent_of_their_mean_size": 2.4}, "PBEsol against r²SCAN+rVV10": {"on_each_member's_sign": {"agree": 6, "disagree": 0}, "on_each_pair's_order": {"agree": 15, "disagree": 0}, "mean_difference": -46.1, "mean_absolute_difference_as_percent_of_the_mean_size": 10.6, "mean_absolute_difference_in_changes_between_members_as_percent_of_their_mean_size": 1.9}, "LDA against r²SCAN+rVV10": {"on_each_member's_sign": {"agree": 6, "disagree": 0}, "on_each_pair's_order": {"agree": 15, "disagree": 0}, "mean_difference": -40.4, "mean_absolute_difference_as_percent_of_the_mean_size": 9.3, "mean_absolute_difference_in_changes_between_members_as_percent_of_their_mean_size": 2.7}}}, {"quantity": "the barrier on the lowest free path found, in meV per formula unit", "methods_and_checks": ["DFT, from structures that the learned potential PET-MAD proposed. Each semilocal functional has its own relaxations, and any other method is a single point on those of r²SCAN+rVV10. A film is a bulk cell, strained from its own composition's stress-free wurtzite phase. A barrier is its top over the starting state, so it leaves out the larger climb from any lower structure on the way. On a free path the rows of atoms needn't reverse in step, so its barrier depends on the cell's size. The main method is r²SCAN+rVV10. The other methods have only the saddle that is highest in the main one. Barriers have no measured values. The nearest checks against measurements follow, for r²SCAN+rVV10. The steepest slope of a uniform reversal's energy against its polarisation, in stress-free cells, against alloy films' coercive fields: 4.0 times as large on 9 values (mark 50%). This missed our marks. In clamped AlScN it's 6 times. Films switch by nuclei and moving walls. That slope's relative changes, against those of coercive fields: the changes are 39% off; 12 of 14 go the right way. This met our marks."], "members": [{"member": "-3%", "r²SCAN+rVV10": 88.9, "r²SCAN": 84.0, "PBEsol": 87.0, "LDA": 91.5, "HSE06": 84.4}, {"member": "-2%", "r²SCAN+rVV10": 88.1, "r²SCAN": 86.8, "PBEsol": 84.0, "LDA": 85.7, "HSE06": 88.2}, {"member": "-1%", "r²SCAN+rVV10": 83.4, "r²SCAN": 80.1, "PBEsol": 79.5, "LDA": 82.6, "HSE06": 79.6}, {"member": "0%", "r²SCAN+rVV10": 80.4, "r²SCAN": 77.3, "PBEsol": 76.6, "LDA": 79.6, "HSE06": 76.9}, {"member": "1%", "r²SCAN+rVV10": 77.4, "r²SCAN": 74.7, "PBEsol": 73.5, "LDA": 76.3, "HSE06": 74.4}, {"member": "2%", "r²SCAN+rVV10": 73.3, "r²SCAN": 71.0, "PBEsol": 69.5, "LDA": 71.9, "HSE06": 70.7}, {"member": "3%", "r²SCAN+rVV10": 69.0, "r²SCAN": 66.9, "PBEsol": 65.3, "LDA": 67.4, "HSE06": 66.7}], "agreement": {"margin": 2.0, "all methods": {"on_each_member's_sign": {"agree": 7, "disagree": 0}, "on_each_pair's_order": {"agree": 20, "disagree": 1}}, "r²SCAN against r²SCAN+rVV10": {"on_each_member's_sign": {"agree": 7, "disagree": 0}, "on_each_pair's_order": {"agree": 20, "disagree": 0, "too_close_to_tell": 1}, "mean_difference": -2.81, "mean_absolute_difference_as_percent_of_the_mean_size": 3.5, "mean_absolute_difference_in_changes_between_members_as_percent_of_their_mean_size": 14.7}, "PBEsol against r²SCAN+rVV10": {"on_each_member's_sign": {"agree": 7, "disagree": 0}, "on_each_pair's_order": {"agree": 20, "disagree": 0, "too_close_to_tell": 1}, "mean_difference": -3.59, "mean_absolute_difference_as_percent_of_the_mean_size": 4.5, "mean_absolute_difference_in_changes_between_members_as_percent_of_their_mean_size": 7.5}, "LDA against r²SCAN+rVV10": {"on_each_member's_sign": {"agree": 7, "disagree": 0}, "on_each_pair's_order": {"agree": 20, "disagree": 0, "too_close_to_tell": 1}, "mean_difference": -0.786, "mean_absolute_difference_as_percent_of_the_mean_size": 1.9, "mean_absolute_difference_in_changes_between_members_as_percent_of_their_mean_size": 18.0}, "HSE06 against r²SCAN+rVV10": {"on_each_member's_sign": {"agree": 7, "disagree": 0}, "on_each_pair's_order": {"agree": 20, "disagree": 0, "too_close_to_tell": 1}, "mean_difference": -2.8, "mean_absolute_difference_as_percent_of_the_mean_size": 3.5, "mean_absolute_difference_in_changes_between_members_as_percent_of_their_mean_size": 18.6}}}, {"quantity": "the polarisation that reverses by the layered hexagonal structure, in μC/cm²", "methods_and_checks": ["DFT, from structures that the learned potential PET-MAD proposed. Each semilocal functional has its own relaxations, and any other method is a single point on those of r²SCAN+rVV10. A film is a bulk cell, strained from its own composition's stress-free wurtzite phase. The nearest checks against measurements follow, for r²SCAN+rVV10. The polarisation, against the remanent one of AlScN, AlBN, AlYN, AlGdN, GaScN and ZnMgO films: 7% off on 15 values (mark 10%); the changes are 37% off; 6 of 6 go the right way. This met our marks."], "members": [{"member": "-3%", "r²SCAN+rVV10": 147.2, "r²SCAN": 146.7, "PBEsol": 146.4, "LDA": 149.0}, {"member": "-2%", "r²SCAN+rVV10": 142.3, "r²SCAN": 141.9, "PBEsol": 141.4, "LDA": 143.8}, {"member": "-1%", "r²SCAN+rVV10": 137.5, "r²SCAN": 137.1, "PBEsol": 136.5, "LDA": 138.8}, {"member": "0%", "r²SCAN+rVV10": 132.8, "r²SCAN": 132.5, "PBEsol": 131.7, "LDA": 133.8}, {"member": "1%", "r²SCAN+rVV10": 128.1, "r²SCAN": 128.0, "PBEsol": 126.8, "LDA": 128.8}, {"member": "2%", "r²SCAN+rVV10": 123.5, "r²SCAN": 123.4, "PBEsol": 122.0, "LDA": 123.7}, {"member": "3%", "r²SCAN+rVV10": 118.7, "r²SCAN": 118.8, "PBEsol": 117.0, "LDA": 118.5}], "agreement": {"margin": 0.3, "all methods": {"on_each_member's_sign": {"agree": 7, "disagree": 0}, "on_each_pair's_order": {"agree": 21, "disagree": 0}}, "r²SCAN against r²SCAN+rVV10": {"on_each_member's_sign": {"agree": 7, "disagree": 0}, "on_each_pair's_order": {"agree": 21, "disagree": 0}, "mean_difference": -0.243, "mean_absolute_difference_as_percent_of_the_mean_size": 0.2, "mean_absolute_difference_in_changes_between_members_as_percent_of_their_mean_size": 2.0}, "PBEsol against r²SCAN+rVV10": {"on_each_member's_sign": {"agree": 7, "disagree": 0}, "on_each_pair's_order": {"agree": 21, "disagree": 0}, "mean_difference": -1.19, "mean_absolute_difference_as_percent_of_the_mean_size": 0.9, "mean_absolute_difference_in_changes_between_members_as_percent_of_their_mean_size": 3.2}, "LDA against r²SCAN+rVV10": {"on_each_member's_sign": {"agree": 7, "disagree": 0}, "on_each_pair's_order": {"agree": 21, "disagree": 0}, "mean_difference": 0.9, "mean_absolute_difference_as_percent_of_the_mean_size": 0.7, "mean_absolute_difference_in_changes_between_members_as_percent_of_their_mean_size": 6.9}}}]}